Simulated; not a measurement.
{"formula": "Sc2Mg", "space_group": "Cmcm", "property": "relaxed structure and formation energy", "method": {"name": "r²SCAN", "program": "dft", "known_error": "On alloys and other crystals with few anions or none in our tests, it missed measured formation enthalpies by 0.05 eV per atom and volumes by 1.5% on average. Its competing phases and elements may have used one too. Put on one zero, their energies agreed within 0.13 meV per atom in nine of ten, but about one magnetic run in fifty ended in another state."}, "notes": ["A learned potential took the relaxation's first steps, and DFT finished it. No distortion of lower symmetry was looked for, except any that an order of spins or orbitals brings, so the crystal may be unstable against one.", "The hull is built from a list of measured and predicted phases of these elements, in the same method. Most of those were relaxed by a learned potential and then loosely by DFT, which in a few left the potential's cell as it was.", "In our tests the cohesive energies of 22 transition metals missed by 0.4 eV per atom on average, and a compound carries its elements' errors in proportion.", "The states at the Fermi level are averaged over about 0.1 eV.", "A label such as Sc1 counts that element's sites, in the structure's order.", "The formation energy is relative to hcp Sc (ferromagnetic in r²SCAN, unlike the real metal; the moments lower it by about 40 meV per atom) and hcp Mg.", "The relaxed crystal is itself among the listed phases, one from the Materials Project."], "caution": "Some of these results are doubtful; see the notes after them.", "values": {"formation_energy_eV_per_atom": -0.022, "energy_above_hull_meV_per_atom": 6, "cohesive_energy_eV_per_atom": 3.28, "band_gap_eV": 0.0, "states_at_fermi_level_per_eV_per_atom": 0.88, "unenhanced_sommerfeld_coefficient_mJ_per_K2_per_mol_of_atoms": 2.07, "density_g_per_cm3": 2.64, "volume_Å3_per_atom": 23.96, "magnetic_order": "ferromagnetic", "kind_of_order_is_decided_in_this_method": false, "net_moment_μB_per_formula_unit": 1.04, "dimensions_of_bonding": 3, "is_polar": false, "nearest_neighbours_Å": {"Sc–Mg": 3.17}, "neighbours": {"Sc1": "6 Mg (4 at 3.18 and 2 at 3.19 Å) and 6 Sc (2 at 3.28, 2 at 3.30 and 2 at 3.34 Å) [anticuboctahedron]", "Sc2": "2 Mg at 3.17 Å and 10 Sc at 3.21 to 3.34 Å [anticuboctahedron]", "Mg": "8 Sc (2 at 3.17, 4 at 3.18 and 2 at 3.19 Å) and 4 Mg (2 at 3.31 and 2 at 3.34 Å) [anticuboctahedron]"}, "lowest_mixture_of_other_formulas": [{"formula": "Sc4Mg3", "space_group": "I4/mmm", "share_of_atoms": 0.778, "formation_energy_eV_per_atom": -0.036, "structure_is_from": "Alexandria"}, {"formula": "Sc", "share_of_atoms": 0.222}], "energy_above_that_mixture_meV_per_atom": 6}, "structure": {"cell": {"a": 3.344, "b": 16.44, "c": 5.23}, "sites": [["Sc", "4c", 0, 0.1032, 0.25], ["Sc", "4c", 0, 0.7745, 0.25], ["Mg", "4c", 0, 0.4382, 0.25]], "relaxed_in": "r²SCAN", "before_relaxation": {"source": "a calculated one from the Materials Project", "space_group": "Cmcm", "cell": {"a": 3.333, "b": 16.485, "c": 5.233}, "sites": [["Sc", "4c", 0, 0.1039, 0.25], ["Sc", "4c", 0, 0.7751, 0.25], ["Mg", "4c", 0, 0.4394, 0.25]]}}, "notes_on_the_results": {"notes": ["Learned potentials relaxed some other structures of this formula and put them higher, and DFT didn't calculate them, so one may still be lower. The nearest are in space groups C2/m, C2/c and P-6m2, and are estimated to lie about 15, 60 and 70 meV per atom higher.", "The magnetic order is undecided, since the lowest states are too close to rank with confidence. DFT often gives a metal weak moments that the real one lacks, so this one's may not be real."]}, "run_times": {"relaxation_and_ground_state": ["r²SCAN single point, 10 runs (6 atoms): from 10 s (336 k-points, light settings) to 45 s (336 k-points, spin-polarised, light settings) on 4 vCPUs, summing to 3.9 min.", "r²SCAN single point, 17 runs (spin-polarised): from 10 s (12 atoms, 168 k-points, light settings) to 31 s (12 atoms, 160 k-points, light settings) on 16 vCPUs (AMD EPYC), summing to 5.0 min.", "r²SCAN relaxation, 3 runs (spin-polarised, 5 steps): from 13 s (6 atoms, 288 k-points) to 24 s (12 atoms, 144 k-points) on 16 vCPUs (AMD EPYC), summing to 60 s.", "r²SCAN single point (6 atoms, 336 k-points, spin-polarised, light settings): 96 s on 4 vCPUs (Intel Xeon).", "r²SCAN single point with band energies (6 atoms, 864 k-points, bands at 264 k-points, spin-polarised): 20 s on 16 vCPUs (AMD EPYC).", "Together these used 2.1 vCPU-hours."]}}